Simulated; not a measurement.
{"formula": "MoS2", "space_group": "P6_3/mmc", "property": "point defect", "of": {"defect": "Ta on Mo's site"}, "method": {"name": "HSE06 supercell at one k-point, with the atoms held where r²SCAN+rVV10 left them after a search in PBEsol, and corrected for its size", "program": "VASP 6.6.1, with our DFT code for the band gap and the permittivities, and pydefect 0.10.1 for the correction", "known_error": "Only two deep acceptors' levels were checked, which were 0.06 and 0.13 eV deeper than measured."}, "notes": ["Charges from +1 to −1 were calculated, in a supercell of 54 atoms whose images lie 9.5 Å apart. There, at one mean-value k-point, away from Γ, VASP relaxed ten defect structures with PBEsol, and then, with r²SCAN+rVV10, the best at each charge that the defect held. A relaxation stops, often at its first step in the second functional, once it is predicted to gain under 4 meV more in the first or 8 meV in the second, and that gain is counted. One that runs out of steps may have up to 50 meV left. The size correction (after Kumagai and Oba) uses a static permittivity of 4.2 to 13.5 by axis.", "Where Ta has a partly filled d or f shell, its levels are less sure, since its structures and spins come from semilocal functionals, and a hybrid too can misplace such a shell.", "Each charge's spin was chosen at a k-point that splits degenerate levels, and in PBEsol unless another came close there, so a higher one may be the true one. Only the nearest neighbours are listed, so longer bonds may be left out.", "Spin–orbit coupling is left out, though it is strong in the 5d shell of Ta, so any level or spin that involves that shell is less sure.", "The remaining notes are on the crystal's structure and ground state.", "A crystal with this formula and space group has been made, but this one began from another, predicted structure, and needn't have the same arrangement of atoms.", "The gap in r²SCAN+rVV10 is typically 20 to 30% too narrow, by our tests."], "caution": "Some of these results are doubtful; see the notes after them.", "structure": {"cell": {"a": 3.171, "c": 13.567}, "sites": [["Mo", "2c", "1/3", "2/3", 0.25], ["S", "4e", 0, 0, 0.1353]], "relaxed_in": "r²SCAN+rVV10", "starting_structure": "a calculated one from the Alexandria database"}, "values": {"host_band_gap_eV": 1.75, "stable_charges": [0, -1], "transition_levels": [{"charges": "0/-1", "above_valence_band_eV": 0.44, "below_conduction_band_eV": 1.3}]}, "ground_state": {"method": "r²SCAN+rVV10", "program": "our DFT code", "energy_above_hull_meV_per_atom": 24, "magnetic_order": "none"}, "notes_on_the_results": {"notes": ["The perfect crystal gains by a distortion that a defect or a carrier set off in another calculation, so it is probably unstable at 0 K, and these numbers are for the undistorted form.", "VASP then ran HSE06 on three of the defect's structures and on the perfect cell, with the atoms held. Those are the states that were stable in r²SCAN or might become so, with any other spin that lay lowest in PBEsol but that neither of the two could hold, and the hybrid hasn't tested any other charge. The valence-band top is the perfect cell's highest level, moved by r²SCAN's step from its k-point to the true top, and the gap of 1.7 eV is HSE06's by our DFT code.", "A carrier is widely spread in the hybrid. In so small a cell its exchange with itself and the size correction then make its level too deep, so that isn't settled.", "A charge of +1 isn't counted, since its last carriers are probably the band's own, which only so small a cell holds near the defect.", "As the Fermi level rises through the gap, the defect's charge seems to go from +1 to 0, then −1. (+1/0) isn't settled, and came out 0.04 eV above the valence-band top and 1.70 eV below the conduction-band bottom. (0/−1) lies 0.44 eV above the valence-band top and 1.30 eV below the conduction-band bottom.", "Counting from the valence-band top, the study from r²SCAN+rVV10's energies, in the same gap, has (0/−1) at 0.46 eV.", "At a charge of +1, it has 6 S at 2.43 Å, where Mo had 6 S at 2.40 Å. At a charge of 0, with one unpaired electron and 81% of the atoms' spin on seven Mo and one Ta, it has 6 S at 2.44 Å, where Mo had 6 S at 2.40 Å. At a charge of −1, it has 6 S at 2.44 Å, where Mo had 6 S at 2.40 Å.", "At a charge of +1 a carrier has a wide orbital, which in so small a cell gains up to 0.12 eV too much by exchange with itself, so it may be bound that much less.", "The remaining notes are on the crystal's structure and ground state.", "The crystal lies 24 meV per atom above another structure of this formula, a measured one (COD 1531960) in space group P6_3/mmc too but with its atoms arranged differently."]}, "run_times": {"this_property": ["Our DFT code, r²SCAN single point, 2 runs (6 atoms): 5 s (98 k-points) and 6 s (432 k-points) on 4 vCPUs (AMD EPYC).", "Our DFT code, r²SCAN single point with band energies, 4 runs (6 atoms): from 4 s (98 k-points, bands at 16 k-points) to 6 s (98 k-points, bands at 67 k-points) on 4 vCPUs (AMD EPYC), summing to 20 s.", "Our DFT code, HSE06 single point with band energies (6 atoms, 162 k-points, bands at 1 k-point): 23 s on 16 vCPUs (AMD EPYC).", "Our DFT code, r²SCAN DFPT Γ-point phonons, permittivity and Born charges with their ground state (6 atoms, 162 k-points, further k-points of its own for the field's response): 35 s on 4 vCPUs (AMD EPYC).", "pydefect, finite-size charge corrections, 12 runs: 2 to 3 s each on 4 vCPUs, summing to 31 s.", "Its runs, timed or not, include those on the perfect crystal, and the semilocal search for the defect's structures."]}}